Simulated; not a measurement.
{"series": "Ions by the loss of I from LuIₙ, in the gas", "what_changes": "the number of I ligands, n", "about": "These values are gathered from the members' own records, and the series may have further members that aren't given here. A pair of members is compared in the methods that have both. The methods disagree on it if two put it in opposite orders, each by more than any stated margin, and it's otherwise too close to tell if one is within that margin. Signs are counted likewise. A percentage is null where the mean size is within the margin. Agreement between methods doesn't show that they're right.", "quantities": [{"quantity": "the threshold at 0 K of dissociative attachment, with the electron on what is lost, in eV", "methods_and_checks": ["A threshold is the least energy that an electron has to bring for the parts at rest, with no barrier or resonance calculated, and a negative one means that the step gives out energy. Single points in PySCF, in a triple-zeta basis with diffuse functions (quadruple zeta for CCSD(T)), on ωB97X-D3(BJ) structures, with a shared spin–orbit shift and, unless the value is vertical, zero-point energy. A member may never have been made. Each ion has the lowest form that any start reached. Other isomers weren't searched for, and may lie lower. Thresholds of attachment aren't checked against measurements."], "members": [{"member": "e⁻ + LuI → Lu + I⁻", "note": "One determinant may give only part of the spin–orbit lowering of the free Lu, so thresholds that produce it may be too high.", "ωB97M-V": 1.01, "PBE0-D3(BJ)": 0.98, "r²SCAN-D4": 0.84, "B2GP-PLYP-D3(BJ)": 1.31, "CCSD(T)": 1.07}, {"member": "e⁻ + LuI2 → LuI + I⁻", "ωB97M-V": -0.02, "PBE0-D3(BJ)": 0.25, "r²SCAN-D4": 0.47, "B2GP-PLYP-D3(BJ)": 0.09, "CCSD(T)": 0.03}, {"member": "e⁻ + LuI3 → LuI2 + I⁻", "ωB97M-V": 0.8, "PBE0-D3(BJ)": 0.79, "r²SCAN-D4": 0.84, "B2GP-PLYP-D3(BJ)": 0.91, "CCSD(T)": 0.78}], "agreement": {"margin": 0.05, "all methods": {"on_each_member's_sign": {"agree": 2, "disagree": 0, "too_close_to_tell": 1}, "on_each_pair's_order": {"agree": 2, "disagree": 0, "too_close_to_tell": 1}}, "PBE0-D3(BJ) against ωB97M-V": {"on_each_member's_sign": {"agree": 2, "disagree": 0, "too_close_to_tell": 1}, "on_each_pair's_order": {"agree": 3, "disagree": 0}, "mean_difference": 0.0767, "mean_absolute_difference_as_percent_of_the_mean_size": 16.9, "mean_absolute_difference_in_changes_between_members_as_percent_of_their_mean_size": 29.1}, "r²SCAN-D4 against ωB97M-V": {"on_each_member's_sign": {"agree": 2, "disagree": 0, "too_close_to_tell": 1}, "on_each_pair's_order": {"agree": 2, "disagree": 0, "too_close_to_tell": 1}, "mean_difference": 0.12, "mean_absolute_difference_as_percent_of_the_mean_size": 38.3, "mean_absolute_difference_in_changes_between_members_as_percent_of_their_mean_size": 64.1}, "B2GP-PLYP-D3(BJ) against ωB97M-V": {"on_each_member's_sign": {"agree": 2, "disagree": 0, "too_close_to_tell": 1}, "on_each_pair's_order": {"agree": 3, "disagree": 0}, "mean_difference": 0.173, "mean_absolute_difference_as_percent_of_the_mean_size": 28.4, "mean_absolute_difference_in_changes_between_members_as_percent_of_their_mean_size": 18.4}, "CCSD(T) against ωB97M-V": {"on_each_member's_sign": {"agree": 2, "disagree": 0, "too_close_to_tell": 1}, "on_each_pair's_order": {"agree": 3, "disagree": 0}, "mean_difference": 0.03, "mean_absolute_difference_as_percent_of_the_mean_size": 7.1, "mean_absolute_difference_in_changes_between_members_as_percent_of_their_mean_size": 7.8}}}, {"quantity": "the threshold at 0 K of dissociative ionisation, in eV", "methods_and_checks": ["A threshold is the least energy that an electron has to bring for the parts at rest, with no barrier or resonance calculated, and a negative one means that the step gives out energy. Single points in PySCF, in a triple-zeta basis with diffuse functions (quadruple zeta for CCSD(T)), on ωB97X-D3(BJ) structures, with a shared spin–orbit shift and, unless the value is vertical, zero-point energy. A member may never have been made. Each ion has the lowest form that any start reached. Other isomers weren't searched for, and may lie lower. The check that follows covers only the members that are marked as within it. On 16 measured thresholds of dissociative ionisation (of halomethanes, three hydrides and three carbonyls), ωB97M-V is off by a mean of 0.25 eV (2.1%), which passes the limit of 3% that was set beforehand, as do its trends."], "members": [{"member": "e⁻ + LuI → Lu⁺ + I + 2 e⁻", "note": "The spin–orbit shift, which is only rough for a transition metal's ions, is 0.25 eV for this value.", "ωB97M-V": 9.2, "PBE0-D3(BJ)": 9.5, "r²SCAN-D4": 9.72, "B2GP-PLYP-D3(BJ)": 9.37, "CCSD(T)": 9.21}, {"member": "e⁻ + LuI2 → LuI⁺ + I + 2 e⁻", "ωB97M-V": 10.03, "PBE0-D3(BJ)": 10.04, "r²SCAN-D4": 10.15, "B2GP-PLYP-D3(BJ)": 9.89, "CCSD(T)": 9.98}, {"member": "e⁻ + LuI3 → LuI2⁺ + I + 2 e⁻", "ωB97M-V": 10.52, "PBE0-D3(BJ)": 10.53, "r²SCAN-D4": 10.58, "B2GP-PLYP-D3(BJ)": 10.6, "CCSD(T)": 10.49}], "agreement": {"margin": 0.05, "all methods": {"on_each_member's_sign": {"agree": 3, "disagree": 0}, "on_each_pair's_order": {"agree": 3, "disagree": 0}}, "PBE0-D3(BJ) against ωB97M-V": {"on_each_member's_sign": {"agree": 3, "disagree": 0}, "on_each_pair's_order": {"agree": 3, "disagree": 0}, "mean_difference": 0.107, "mean_absolute_difference_as_percent_of_the_mean_size": 1.1, "mean_absolute_difference_in_changes_between_members_as_percent_of_their_mean_size": 22.0}, "r²SCAN-D4 against ωB97M-V": {"on_each_member's_sign": {"agree": 3, "disagree": 0}, "on_each_pair's_order": {"agree": 3, "disagree": 0}, "mean_difference": 0.233, "mean_absolute_difference_as_percent_of_the_mean_size": 2.4, "mean_absolute_difference_in_changes_between_members_as_percent_of_their_mean_size": 34.8}, "B2GP-PLYP-D3(BJ) against ωB97M-V": {"on_each_member's_sign": {"agree": 3, "disagree": 0}, "on_each_pair's_order": {"agree": 3, "disagree": 0}, "mean_difference": 0.0367, "mean_absolute_difference_as_percent_of_the_mean_size": 1.3, "mean_absolute_difference_in_changes_between_members_as_percent_of_their_mean_size": 23.5}, "CCSD(T) against ωB97M-V": {"on_each_member's_sign": {"agree": 3, "disagree": 0}, "on_each_pair's_order": {"agree": 3, "disagree": 0}, "mean_difference": -0.0233, "mean_absolute_difference_as_percent_of_the_mean_size": 0.3, "mean_absolute_difference_in_changes_between_members_as_percent_of_their_mean_size": 4.5}}}, {"quantity": "the threshold at 0 K of dissociative attachment, with the electron on what remains, in eV", "methods_and_checks": ["A threshold is the least energy that an electron has to bring for the parts at rest, with no barrier or resonance calculated, and a negative one means that the step gives out energy. Single points in PySCF, in a triple-zeta basis with diffuse functions (quadruple zeta for CCSD(T)), on ωB97X-D3(BJ) structures, with a shared spin–orbit shift and, unless the value is vertical, zero-point energy. A member may never have been made. Each ion has the lowest form that any start reached. Other isomers weren't searched for, and may lie lower. Thresholds of attachment aren't checked against measurements."], "members": [{"member": "e⁻ + LuI2 → LuI⁻ + I", "note": "The spin–orbit shift, which is only rough for a transition metal's ions, is 0.40 eV for this value.", "ωB97M-V": 2.6, "PBE0-D3(BJ)": 2.66, "r²SCAN-D4": 2.77, "B2GP-PLYP-D3(BJ)": 2.67, "CCSD(T)": 2.47}, {"member": "e⁻ + LuI3 → LuI2⁻ + I", "ωB97M-V": 1.7, "PBE0-D3(BJ)": 1.95, "r²SCAN-D4": 2.18, "B2GP-PLYP-D3(BJ)": 1.94, "CCSD(T)": 1.71}], "agreement": {"margin": 0.05, "all methods": {"on_each_member's_sign": {"agree": 2, "disagree": 0}, "on_each_pair's_order": {"agree": 1, "disagree": 0}}, "PBE0-D3(BJ) against ωB97M-V": {"on_each_member's_sign": {"agree": 2, "disagree": 0}, "on_each_pair's_order": {"agree": 1, "disagree": 0}, "mean_difference": 0.155, "mean_absolute_difference_as_percent_of_the_mean_size": 7.2, "mean_absolute_difference_in_changes_between_members_as_percent_of_their_mean_size": 21.1}, "r²SCAN-D4 against ωB97M-V": {"on_each_member's_sign": {"agree": 2, "disagree": 0}, "on_each_pair's_order": {"agree": 1, "disagree": 0}, "mean_difference": 0.325, "mean_absolute_difference_as_percent_of_the_mean_size": 15.1, "mean_absolute_difference_in_changes_between_members_as_percent_of_their_mean_size": 34.4}, "B2GP-PLYP-D3(BJ) against ωB97M-V": {"on_each_member's_sign": {"agree": 2, "disagree": 0}, "on_each_pair's_order": {"agree": 1, "disagree": 0}, "mean_difference": 0.155, "mean_absolute_difference_as_percent_of_the_mean_size": 7.2, "mean_absolute_difference_in_changes_between_members_as_percent_of_their_mean_size": 18.9}, "CCSD(T) against ωB97M-V": {"on_each_member's_sign": {"agree": 2, "disagree": 0}, "on_each_pair's_order": {"agree": 1, "disagree": 0}, "mean_difference": -0.06, "mean_absolute_difference_as_percent_of_the_mean_size": 3.3, "mean_absolute_difference_in_changes_between_members_as_percent_of_their_mean_size": 15.6}}}]}